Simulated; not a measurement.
{"formula": "LaCr2Si2C", "space_group": "P4/mmm", "property": "optical response and colour of a metal", "method": {"name": "r²SCAN", "program": "dft", "known_error": "In our tests on 21 metals, its reflectance near 633 nm missed the measured one by 4 percentage points in the median, but by 19 to 28 in copper, TiN and AuAl₂, and in an earlier test by 38 in VN."}, "notes": ["The spectrum is that of independent particles, without local fields or spin–orbit coupling. The free electrons' damping isn't calculated, but taken as 0.1 eV. The transitions between bands are smeared by 0.1 eV, and their lifetimes, which would smooth peaks and dips, are left out.", "A reflectance is a flat surface's at normal incidence, and the colour is that of its mirror reflection in daylight. They and ε are means over polarisations. The film is free-standing and has that mean ε, and the sunlight is AM1.5G. The sphere is far smaller than the wavelength, and a value for a range is a mean over photon energy.", "These are the figures of the magnetic order that is given, and can change much with that order. The plasma energy and colour can be far off if the moments are false. r²SCAN misplaces the f levels of La, so the transitions from or to them are unreliable.", "The lowest plasmon is taken as the first energy at which ε₁ rises through zero with an ε₂ under 2, or under 5 if that zero is sharp. The strongest peak of energy loss can lie far higher. Over 8 eV ε₁ often grazes zero, so the plasmon can be many eV wide, and another zero could have counted. Its energy hasn't been tested against measurement.", "The remaining notes are on the crystal's structure and ground state.", "r²SCAN puts the magnetic metals Cr, Fe and Co too low in energy beside many of their compounds, so one that has been made can seem unstable, most of all where that element is among its competing phases.", "r²SCAN can give a metal moments that are too large, or that the real one lacks, and can choose the wrong order."], "structure": {"cell": {"a": 4.017, "c": 5.572}, "sites": [["La", "1a", 0, 0, 0], ["Cr", "2e", 0, 0.5, 0.5], ["Si", "2h", 0.5, 0.5, 0.2287], ["C", "1b", 0, 0, 0.5]], "relaxed_in": "r²SCAN", "starting_structure": "a calculated one from the Materials Project"}, "values": {"unscreened_plasma_energy_of_free_electrons_eV": 2.19, "least_unscreened_plasma_energy_over_polarisations_eV": 2.09, "polarisation_of_plasmon_and_onset": "none, as they are those of the mean ε", "lowest_plasmon_eV": 16.09, "interband_onset_eV": null, "reflectance_percent": {"450 nm": 46, "550 nm": 48, "633 nm": 47, "650 nm": 47}, "permittivity_at_633_nm": {"ε1": 7.1, "ε2": 17}, "interband_ε2": {"0.5 eV": 47, "0.75 eV": 38, "1 eV": 31, "1.25 eV": 27, "1.5 eV": 23, "2 eV": 18, "3 eV": 15, "5 eV": 10}, "colour_CIELAB": {"L*": 75, "a*": 0, "b*": 1, "C*": 2}, "sunlight_absorbed_by_an_opaque_piece_percent": 48, "daylight_through_a_10_nm_film_percent": 25, "width_of_hyperbolic_range_eV": 0.0, "absorption_of_a_small_sphere_in_water_um2_per_um3": {"400 to 700 nm": 13, "700 to 1350 nm": 5.3}, "mean_interband_ε2_from_800_to_2500_nm": 32}, "ground_state": {"method": "r²SCAN", "program": "dft", "energy_above_hull_meV_per_atom": 26, "magnetic_order": "antiferromagnetic"}, "notes_on_the_results": {"notes": ["The free electrons' plasma energy is 2.19 eV (2.2 across c and 2.1 along c). The mean ε₁ first rises through zero at 0.35 eV, but with an ε₂ of 57 that is too damped to count as a plasmon. The lowest zero that is sharp, or has little loss, is the plasmon at 16.09 eV.", "The mean ε₂ of the transitions between bands is already over 1 at 0.3 eV, the lowest energy that is looked at, so no onset is given. A clear window, in which it stays under 1 just above the plasmon, is looked for only where the plasmon lies under 5 eV.", "At 633 nm, depending on the polarisation, it reflects 45% across c and 50% along c, a contrast of 5 points.", "The absorption of a small sphere of it in water has no strong, clear peak between 0.5 and 5 eV, but rises to 50 μm² per μm³ by 5 eV. The sphere's plasmon needs ε₁ near −3.5 and a small ε₂.", "From 3.29 eV to 3.85 eV, ε₁ is negative for one polarisation and positive for another, and that is the widest of several such stretches. But to count as hyperbolic it has to be larger in size than ε₂ in both, and no such range is 0.05 eV wide. Within that stretch it comes nearest at 3.44 eV, where ε is 4.3 + 14i across c and −1.9 + 13i along c."]}, "run_times": {"this_property": ["r²SCAN single point with independent-particle optics (12 atoms, 486 k-points, 99 empty bands, spin-polarised): 11 min on 16 vCPUs (AMD EPYC)."]}}